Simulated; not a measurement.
{"formula": "C14H9ClN2O2", "space_group": "P2_1", "property": "Bader charges", "method": {"name": "r²SCAN+rVV10, with Bader's analysis of the density", "program": "our DFT code", "known_error": "In our tests on over 100 crystals, our DFT code's and VASP's mean charges of an element differed by 0.01 e in the median, and by about 0.3 e at most, in perchlorates, where our DFT code's match a calculation with all the electrons."}, "notes": ["Sites are numbered by element in the order of the structure's list, and are given only where an element's atoms differ by 0.05 e or more.", "A Bader charge is not an oxidation state: in a salt it's usually smaller, and in an alloy it also counts how the atoms share the space.", "Our own script averages the atoms' charges, and gives any maximum of the density on a bond between two like atoms of a non-metal or metalloid to those atoms.", "The remaining notes are on the crystal's structure and ground state.", "In a crystal of molecules, the gap in r²SCAN+rVV10 was typically 35 to 45% narrower than by G₀W₀ in our tests."], "values": {"mean_charges_e": {"C": 0.2, "H": 0.14, "O": -1.0, "N": -0.93, "Cl": -0.24}, "charges_of_unlike_sites_e": {"C1": -0.02, "C2": 1.18, "C3": -0.03, "C4": 1.05, "C5": 0.03, "C6": -0.02, "C7": 0.01, "C8": 0.01, "C9": -0.03, "C10": 0.59, "C11": 0.03, "C12": -0.01, "C13": 0.0, "C14": 0.03, "H1": 0.09, "H2": 0.09, "H3": 0.07, "H4": 0.06, "H5": 0.09, "H6": 0.63, "H7": 0.1, "H8": 0.09, "H9": 0.06, "O1": -0.79, "O2": -1.21, "N1": -0.58, "N2": -1.27}, "mean_basin_volumes_Å3": {"C": 9.9, "H": 6.0, "O": 15.6, "N": 15.2, "Cl": 29.4}}, "structure": {"cell": {"a": 6.236, "b": 4.945, "c": 18.701, "beta": 97.1}, "sites": [["C", "2a", 0, -0.0277, 0.1201], ["C", "2a", 0.0292, 0.6164, 0.2954], ["C", "2a", 0.0452, 0.7008, 0.5836], ["C", "2a", 0.0455, 0.3038, 0.2202], ["C", "2a", 0.073, 0.8243, 0.3488], ["C", "2a", 0.0902, 0.5, 0.6346], ["C", "2a", 0.0817, 0.7714, 0.0795], ["C", "2a", 0.1321, 0.0954, 0.1769], ["C", "2a", 0.1644, 0.2248, 0.452], ["C", "2a", 0.2857, 0.8528, 0.3842], ["C", "2a", 0.2974, 0.6963, 0.0957], ["C", "2a", 0.3281, 0.0541, 0.4364], ["C", "2a", 0.3484, 0.0184, 0.1917], ["C", "2a", 0.4316, 0.8183, 0.1511], ["H", "2a", -0.0202, 0.6752, 0.0356], ["H", "2a", 0.1663, 0.537, 0.8928], ["H", "2a", 0.1706, 0.8391, 0.5715], ["H", "2a", 0.199, 0.3802, 0.4926], ["H", "2a", 0.252, 0.4741, 0.6622], ["H", "2a", 0.3942, 0.5674, 0.3305], ["H", "2a", 0.402, 0.2551, 0.8375], ["H", "2a", 0.4526, 0.1175, 0.2344], ["H", "2a", 0.4908, 0.0751, 0.4638], ["O", "2a", 0.1728, 0.0728, 0.7357], ["O", "2a", 0.4488, 0.6929, 0.3698], ["N", "2a", 0.1613, 0.8631, 0.786], ["N", "2a", 0.1699, 0.4555, 0.2708], ["Cl", "2a", 0.402, 0.4448, 0.0455]], "relaxed_in": "r²SCAN+rVV10", "starting_structure": "a measured one from the Crystallography Open Database"}, "ground_state": {"method": "r²SCAN+rVV10", "program": "our DFT code", "energy_above_hull_meV_per_atom": 320, "magnetic_order": "none"}, "notes_on_the_results": {"notes": ["The remaining notes are on the crystal's structure and ground state.", "Its volume ends 7% smaller than in the measured structure from which it began. The calculation leaves out thermal and zero-point expansion."]}, "run_times": {"this_property": ["Our DFT code, r²SCAN+rVV10 single point with Bader charges (56 atoms, 72 k-points): 45 s on 16 vCPUs (AMD EPYC)."]}}